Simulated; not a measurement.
{"material": "amorphous Zr₀.₉Nb₀.₁O₁.₄₉N₀.₃₇ on SiGe", "family": "amorphous insulators on silicon, germanium and other cubic channels", "design": {"channel": "SiGe", "host": "Zr", "guest": "Nb", "share": 0.1, "nitrogen": 0.2}, "what": "one periodic stack of amorphous Zr₀.₉Nb₀.₁O₁.₄₉N₀.₃₇ and SiGe(001), with two interfaces", "formula": "Nb4Zr37Ge44N18O73Si44", "method": "A stack is periodic, with two abrupt interfaces on SiGe(001), and has no native oxide, interlayer, hydrogen or fixed charge. The insulator has just enough extra anions to take the electrons of the faces' cut bonds. The channel is an unstrained, ordered cell of eight atoms, and not a random alloy. The insulator was melted and quenched between the faces by the learned potential PET-MAD, with every mass set to 25 u, under restraints that keep the channel whole, its back bonds free of anions, the anions apart and the film unpolarised. Then r²SCAN relaxed it for up to about eight steps at one k-point, with the channel's inner planes held, and lined up the two sides by the potentials at their atoms. The insulator's edges are medians over 6 cells of the glass alone, which PET-MAD quenched and r²SCAN relaxed. They are from PBE0 with 1/ε∞ of exact exchange, in one snapshot of PET-MAD's zero-point and 300 K vibrations. The channel's edges are HSE06's at r²SCAN's lattice, with the valence edge raised as spin–orbit coupling raises r²SCAN's. The code is our DFT code, but for the channel's lattice and spin–orbit shift and the glass's ε∞, which are VASP's.", "check_against_measurements": {"summary": "This method failed its check, against internal photoemission from one group on 12 channels and photoemission from seven groups on silicon. Between channels, a change in the insulator's conduction edge over the channel's valence edge was 0.68 eV off (root mean square), where 0.5 was allowed and predicting no change gives 0.70. A change of insulator was 0.69 eV off for electrons, against 0.64, and 0.87 for holes, against 0.92. Without silica, both were about twice as far off as predicting no change. Against internal photoemission, the conduction edges of insulators other than silica lay 0.5 eV too low on silicon, on average, and 0.5 eV too high on germanium. Barriers for holes were 0.7 eV too high on average, and Al₂O₃'s and HfO₂'s on silicon 0.9 to 2.3 eV too high. Nine of the alloy channels weren't compared, SiGe among them. The channel's gap, which the barrier for electrons subtracts, is unchecked, as are the density, the permittivity and the bonds.", "properties": {}}, "caveats": ["The potential feels no long-range field, and it sets where the ions near the interface end up, and so the interface's dipole. Melting eight pairs again in r²SCAN moved their mean barriers by up to 0.7 eV, and the standard errors leave that out.", "A stack has a gap if r²SCAN gives it over 0.3 eV at its one k-point. The others are averaged in, and the mean is unsound if they are the majority.", "By our own rule, a cell is partly crystallised if its cations' strongest Bragg peak is over half a perfect crystal's. Glassy ones have 0.15 to 0.4 of it, and some lie between.", "The hybrid's gaps of these glasses can miss those of real films by about 2 eV either way. Silica's is 9.9 eV against a measured 8.9 (Afanas'ev and Stesmans, 2000)."], "this_stack": {"electron_barrier_ev": 1.142, "hole_barrier_ev": 1.927, "r2scan_gap_at_one_k_point_ev": 1.136}, "mean_of_all_stacks": {"electron_barrier_ev": 0.76, "hole_barrier_ev": 2.308, "percent_with_a_gap": 100.0}, "partly_crystallised": false, "strongest_bragg_peak_of_the_cations": 0.26, "mean_atom_of_the_channel_faces": {"bonds_to_insulator_anions": 2.0, "bonds_to_insulator_cations": 0.125, "bonds_along_the_face": 0.0, "share_with_under_four_bonds": 0.0}, "largest_force_left_ev_angstrom": 0.68, "quench_ps": 13.8, "structure_from_learned_potential": {"lattice_angstrom": [[11.106, 0.0, 0.0], [0.0, 11.106, 0.0], [0.0, 0.0, 30.361]], "sites_fractional": [["Si", 0.0292, 0.0199, 0.4549], ["Ge", 0.2351, 0.2349, 0.4644], ["Si", 0.0379, 0.5258, 0.4517], ["Ge", 0.2356, 0.7428, 0.4464], ["Si", 0.5408, 0.0325, 0.4602], ["Ge", 0.7443, 0.2506, 0.4507], ["Si", 0.5041, 0.5341, 0.4608], ["Ge", 0.725, 0.7342, 0.4612], ["Si", 0.132, 0.3738, 0.4116], ["Ge", 0.3859, 0.1298, 0.417], ["Si", 0.1188, 0.8835, 0.4066], ["Ge", 0.3862, 0.6317, 0.4068], ["Si", 0.6099, 0.3881, 0.414], ["Ge", 0.8893, 0.1295, 0.4102], ["Si", 0.6253, 0.8817, 0.4138], ["Ge", 0.8797, 0.6294, 0.4143], ["Si", 0.0088, 0.2549, 0.365], ["Ge", 0.2558, 0.0075, 0.3669], ["Si", 0.9993, 0.751, 0.3653], ["Ge", 0.2533, 0.5007, 0.3654], ["Si", 0.5022, 0.2531, 0.3674], ["Ge", 0.7524, 0.0028, 0.3669], ["Si", 0.5098, 0.7587, 0.3649], ["Ge", 0.7468, 0.5035, 0.3681], ["Si", 0.1223, 0.125, 0.3201], ["Ge", 0.3778, 0.375, 0.3201], ["Si", 0.1223, 0.625, 0.3201], ["Ge", 0.3778, 0.875, 0.3201], ["Si", 0.6223, 0.125, 0.3201], ["Ge", 0.8778, 0.375, 0.3201], ["Si", 0.6223, 0.625, 0.3201], ["Ge", 0.8778, 0.875, 0.3201], ["Si", 0.0027, 0.0, 0.2744], ["Ge", 0.2472, 0.25, 0.2744], ["Si", 0.0027, 0.5, 0.2744], ["Ge", 0.2472, 0.75, 0.2744], ["Si", 0.5027, 0.0, 0.2744], ["Ge", 0.7472, 0.25, 0.2744], ["Si", 0.5027, 0.5, 0.2744], ["Ge", 0.7472, 0.75, 0.2744], ["Si", 0.1223, 0.375, 0.2286], ["Ge", 0.3778, 0.125, 0.2286], ["Si", 0.1223, 0.875, 0.2286], ["Ge", 0.3778, 0.625, 0.2286], ["Si", 0.6223, 0.375, 0.2286], ["Ge", 0.8778, 0.125, 0.2286], ["Si", 0.6223, 0.875, 0.2286], ["Ge", 0.8778, 0.625, 0.2286], ["Si", 0.0027, 0.25, 0.1829], ["Ge", 0.2472, 0.0, 0.1829], ["Si", 0.0027, 0.75, 0.1829], ["Ge", 0.2472, 0.5, 0.1829], ["Si", 0.5027, 0.25, 0.1829], ["Ge", 0.7472, 0.0, 0.1829], ["Si", 0.5027, 0.75, 0.1829], ["Ge", 0.7472, 0.5, 0.1829], ["Si", 0.1223, 0.125, 0.1372], ["Ge", 0.3778, 0.375, 0.1372], ["Si", 0.1223, 0.625, 0.1372], ["Ge", 0.3778, 0.875, 0.1372], ["Si", 0.6223, 0.125, 0.1372], ["Ge", 0.8778, 0.375, 0.1372], ["Si", 0.6223, 0.625, 0.1372], ["Ge", 0.8778, 0.875, 0.1372], ["Si", 0.005, 0.9943, 0.0901], ["Ge", 0.249, 0.2493, 0.0915], ["Si", 0.0049, 0.503, 0.0922], ["Ge", 0.2462, 0.747, 0.0905], ["Si", 0.505, 0.9975, 0.0896], ["Ge", 0.7524, 0.2437, 0.0941], ["Si", 0.5056, 0.5011, 0.0912], ["Ge", 0.7484, 0.7488, 0.0866], ["Si", 0.1201, 0.3734, 0.048], ["Ge", 0.3924, 0.1427, 0.045], ["Si", 0.1168, 0.8655, 0.0414], ["Ge", 0.3816, 0.6252, 0.0451], ["Si", 0.6359, 0.3749, 0.0507], ["Ge", 0.8728, 0.1152, 0.0471], ["Si", 0.6081, 0.8632, 0.039], ["Ge", 0.8958, 0.6274, 0.0424], ["Si", 0.981, 0.2613, 0.0073], ["Ge", 0.2846, 0.9765, 0.0134], ["Si", 0.0342, 0.7159, 0.9876], ["Ge", 0.2429, 0.5026, 0.0004], ["Si", 0.5395, 0.2566, 0.9988], ["Ge", 0.7153, 0.0212, 0.9998], ["Si", 0.4584, 0.7607, 0.9896], ["Ge", 0.7848, 0.4698, 0.0041], ["Zr", 0.4992, 0.1621, 0.8428], ["O", 0.872, 0.0683, 0.6189], ["Zr", 0.3924, 0.1579, 0.7435], ["O", 0.9328, 0.9269, 0.8698], ["Zr", 0.6914, 0.2836, 0.7145], ["O", 0.2825, 0.4613, 0.9429], ["O", 0.0711, 0.6779, 0.7429], ["O", 0.4082, 0.5099, 0.5019], ["N", 0.1835, 0.6909, 0.5926], ["O", 0.2936, 0.7308, 0.7374], ["O", 0.3598, 0.0661, 0.6827], ["Zr", 0.1589, 0.8497, 0.7461], ["O", 0.9959, 0.1706, 0.5612], ["Zr", 0.8971, 0.4052, 0.5457], ["N", 0.4831, 0.3291, 0.8762], ["O", 0.291, 0.7832, 0.4984], ["O", 0.2794, 0.5289, 0.6695], ["O", 0.0114, 0.1425, 0.8064], ["Zr", 0.6883, 0.1948, 0.5536], ["O", 0.9712, 0.4696, 0.9001], ["O", 0.7214, 0.5482, 0.9567], ["Zr", 0.9637, 0.2329, 0.6313], ["O", 0.4819, 0.0043, 0.8787], ["N", 0.6163, 0.6178, 0.483], ["Zr", 0.8898, 0.8452, 0.8102], ["N", 0.7878, 0.5356, 0.5659], ["Nb", 0.9614, 0.3971, 0.7412], ["O", 0.4695, 0.6635, 0.949], ["O", 0.1204, 0.3037, 0.881], ["O", 0.9095, 0.3922, 0.8129], ["N", 0.8823, 0.3535, 0.9791], ["O", 0.8711, 0.2402, 0.7453], ["O", 0.141, 0.9104, 0.6791], ["N", 0.8605, 0.5237, 0.7423], ["O", 0.054, 0.1998, 0.9657], ["O", 0.4651, 0.5779, 0.8713], ["N", 0.2628, 0.2652, 0.5229], ["O", 0.1382, 0.6241, 0.4661], ["O", 0.5546, 0.2968, 0.5324], ["Zr", 0.4002, 0.3642, 0.5489], ["O", 0.6201, 0.4103, 0.6675], ["N", 0.7975, 0.0177, 0.7873], ["O", 0.9212, 0.8496, 0.5886], ["O", 0.5876, 0.555, 0.7875], ["Zr", 0.0849, 0.8063, 0.884], ["O", 0.5036, 0.0527, 0.784], ["N", 0.7129, 0.5096, 0.8704], ["O", 0.1619, 0.9829, 0.8869], ["O", 0.782, 0.7349, 0.7694], ["Zr", 0.1528, 0.0605, 0.8249], ["O", 0.2347, 0.2331, 0.7272], ["O", 0.6194, 0.1439, 0.9809], ["O", 0.3717, 0.5237, 0.5851], ["Zr", 0.4562, 0.4941, 0.6452], ["O", 0.8733, 0.1771, 0.8817], ["N", 0.9015, 0.6702, 0.8435], ["N", 0.36, 0.0521, 0.5924], ["O", 0.9926, 0.4651, 0.4966], ["Zr", 0.3096, 0.6142, 0.9007], ["O", 0.5142, 0.2248, 0.7005], ["O", 0.0103, 0.4196, 0.6013], ["O", 0.4334, 0.2807, 0.7905], ["O", 0.1115, 0.969, 0.5766], ["Zr", 0.3239, 0.6748, 0.5486], ["Zr", 0.8993, 0.7073, 0.7153], ["Nb", 0.7317, 0.9976, 0.6454], ["Nb", 0.4492, 0.1571, 0.6358], ["O", 0.4773, 0.7605, 0.5616], ["O", 0.6776, 0.2972, 0.7797], ["O", 0.6443, 0.1337, 0.4717], ["Zr", 0.2064, 0.5542, 0.7335], ["O", 0.5035, 0.987, 0.5087], ["N", 0.796, 0.8725, 0.6824], ["Zr", 0.0846, 0.8264, 0.62], ["O", 0.7923, 0.3002, 0.5939], ["O", 0.7691, 0.0351, 0.5417], ["O", 0.763, 0.9736, 0.9476], ["O", 0.6767, 0.1354, 0.8507], ["O", 0.3018, 0.1537, 0.85], ["O", 0.9666, 0.8775, 0.7436], ["O", 0.0972, 0.8664, 0.8133], ["N", 0.7208, 0.106, 0.692], ["Zr", 0.3361, 0.981, 0.9127], ["Zr", 0.8231, 0.2096, 0.8123], ["O", 0.4853, 0.7937, 0.8065], ["N", 0.9769, 0.7424, 0.9371], ["Zr", 0.4553, 0.4433, 0.8197], ["Zr", 0.1907, 0.1358, 0.5696], ["Zr", 0.0897, 0.4633, 0.8452], ["O", 0.7801, 0.63, 0.6694], ["O", 0.9688, 0.9549, 0.4971], ["Zr", 0.8556, 0.6048, 0.9044], ["O", 0.0177, 0.677, 0.6562], ["N", 0.1519, 0.2072, 0.6288], ["Zr", 0.4975, 0.9496, 0.5722], ["O", 0.598, 0.5964, 0.6151], ["O", 0.5007, 0.6267, 0.6916], ["Zr", 0.8711, 0.0356, 0.7274], ["O", 0.5795, 0.8205, 0.7288], ["O", 0.1539, 0.629, 0.9803], ["N", 0.3805, 0.8909, 0.9761], ["N", 0.4214, 0.3154, 0.6169], ["Zr", 0.6566, 0.6592, 0.5494], ["O", 0.0732, 0.4575, 0.6948], ["O", 0.6094, 0.8651, 0.6227], ["O", 0.2794, 0.4505, 0.853], ["Zr", 0.4703, 0.6798, 0.7579], ["Zr", 0.6124, 0.9089, 0.7898], ["Zr", 0.121, 0.5433, 0.6323], ["O", 0.2694, 0.7915, 0.903], ["Zr", 0.6346, 0.7416, 0.6705], ["Zr", 0.5777, 0.4867, 0.9151], ["O", 0.7126, 0.8674, 0.8456], ["Zr", 0.776, 0.5575, 0.8075], ["O", 0.2336, 0.0143, 0.763], ["O", 0.8562, 0.3539, 0.6743], ["O", 0.7513, 0.7833, 0.5176], ["Zr", 0.9656, 0.2894, 0.918], ["Zr", 0.3066, 0.2956, 0.9021], ["O", 0.5119, 0.3584, 0.9626], ["Nb", 0.9283, 0.9947, 0.557], ["O", 0.3565, 0.526, 0.7694], ["O", 0.7974, 0.2899, 0.505], ["O", 0.1327, 0.1088, 0.4748], ["O", 0.9956, 0.132, 0.6889], ["Zr", 0.7583, 0.4775, 0.6324], ["O", 0.1467, 0.6303, 0.8663], ["O", 0.1098, 0.4493, 0.7776], ["N", 0.5955, 0.0977, 0.6057], ["Zr", 0.7743, 0.0048, 0.8846], ["O", 0.3223, 0.1476, 0.9392], ["Zr", 0.1761, 0.1098, 0.6854]]}, "structure_after_r2scan": {"lattice_angstrom": [[11.106, 0.0, 0.0], [0.0, 11.106, 0.0], [0.0, 0.0, 30.361]], "sites_fractional": [["Si", 0.0171, 0.012, 0.4539], ["Ge", 0.2197, 0.2272, 0.4637], ["Si", 0.0356, 0.5244, 0.4564], ["Ge", 0.2282, 0.744, 0.4489], ["Si", 0.5295, 0.0244, 0.4588], ["Ge", 0.7315, 0.2428, 0.4489], ["Si", 0.4928, 0.5254, 0.4597], ["Ge", 0.7136, 0.7266, 0.4626], ["Si", 0.1228, 0.3725, 0.413], ["Ge", 0.3762, 0.1269, 0.4171], ["Si", 0.1125, 0.8782, 0.4065], ["Ge", 0.3767, 0.6318, 0.4077], ["Si", 0.6027, 0.3831, 0.4134], ["Ge", 0.8815, 0.1275, 0.41], ["Si", 0.6193, 0.8743, 0.414], ["Ge", 0.8775, 0.6284, 0.4174], ["Si", 0.0042, 0.2524, 0.365], ["Ge", 0.251, 0.0029, 0.3666], ["Si", 0.9943, 0.7464, 0.3652], ["Ge", 0.2479, 0.4968, 0.3657], ["Si", 0.4969, 0.2487, 0.3667], ["Ge", 0.7476, 0.9973, 0.3667], ["Si", 0.5044, 0.754, 0.3647], ["Ge", 0.7455, 0.5014, 0.3688], ["Si", 0.1223, 0.125, 0.3201], ["Ge", 0.3778, 0.375, 0.3201], ["Si", 0.1223, 0.625, 0.3201], ["Ge", 0.3778, 0.875, 0.3201], ["Si", 0.6223, 0.125, 0.3201], ["Ge", 0.8778, 0.375, 0.3201], ["Si", 0.6223, 0.625, 0.3201], ["Ge", 0.8778, 0.875, 0.3201], ["Si", 0.0027, 0.0, 0.2744], ["Ge", 0.2472, 0.25, 0.2744], ["Si", 0.0027, 0.5, 0.2744], ["Ge", 0.2472, 0.75, 0.2744], ["Si", 0.5027, 0.0, 0.2744], ["Ge", 0.7472, 0.25, 0.2744], ["Si", 0.5027, 0.5, 0.2744], ["Ge", 0.7472, 0.75, 0.2744], ["Si", 0.1223, 0.375, 0.2286], ["Ge", 0.3778, 0.125, 0.2286], ["Si", 0.1223, 0.875, 0.2286], ["Ge", 0.3778, 0.625, 0.2286], ["Si", 0.6223, 0.375, 0.2286], ["Ge", 0.8778, 0.125, 0.2286], ["Si", 0.6223, 0.875, 0.2286], ["Ge", 0.8778, 0.625, 0.2286], ["Si", 0.0027, 0.25, 0.1829], ["Ge", 0.2472, 0.0, 0.1829], ["Si", 0.0027, 0.75, 0.1829], ["Ge", 0.2472, 0.5, 0.1829], ["Si", 0.5027, 0.25, 0.1829], ["Ge", 0.7472, 0.0, 0.1829], ["Si", 0.5027, 0.75, 0.1829], ["Ge", 0.7472, 0.5, 0.1829], ["Si", 0.1223, 0.125, 0.1372], ["Ge", 0.3778, 0.375, 0.1372], ["Si", 0.1223, 0.625, 0.1372], ["Ge", 0.3778, 0.875, 0.1372], ["Si", 0.6223, 0.125, 0.1372], ["Ge", 0.8778, 0.375, 0.1372], ["Si", 0.6223, 0.625, 0.1372], ["Ge", 0.8778, 0.875, 0.1372], ["Si", 0.0058, 0.9915, 0.0892], ["Ge", 0.2504, 0.2475, 0.0918], ["Si", 0.003, 0.5034, 0.0932], ["Ge", 0.2445, 0.7487, 0.0886], ["Si", 0.5018, 0.0012, 0.0901], ["Ge", 0.7531, 0.2425, 0.0945], ["Si", 0.5015, 0.5034, 0.0917], ["Ge", 0.7485, 0.7498, 0.0878], ["Si", 0.1135, 0.3673, 0.0504], ["Ge", 0.3947, 0.1468, 0.0434], ["Si", 0.119, 0.8691, 0.0366], ["Ge", 0.3767, 0.6214, 0.0428], ["Si", 0.6345, 0.3774, 0.0533], ["Ge", 0.8735, 0.1129, 0.0467], ["Si", 0.6068, 0.8657, 0.0419], ["Ge", 0.8942, 0.6274, 0.043], ["Si", 0.9776, 0.2601, 0.0072], ["Ge", 0.2885, 0.9903, 0.005], ["Si", 0.0295, 0.7101, 0.9865], ["Ge", 0.2294, 0.4914, 0.0028], ["Si", 0.5465, 0.2607, 0.0], ["Ge", 0.7131, 0.0183, 0.0014], ["Si", 0.4662, 0.7633, 0.9921], ["Ge", 0.783, 0.4676, 0.0074], ["Zr", 0.4647, 0.1401, 0.8406], ["O", 0.8501, 0.0443, 0.6171], ["Zr", 0.3642, 0.1472, 0.741], ["O", 0.9041, 0.909, 0.8682], ["Zr", 0.6624, 0.2666, 0.7126], ["O", 0.2555, 0.4262, 0.9475], ["O", 0.0426, 0.6565, 0.7408], ["O", 0.3961, 0.4988, 0.5004], ["N", 0.1587, 0.6695, 0.5903], ["O", 0.2653, 0.7083, 0.7383], ["O", 0.335, 0.0514, 0.6806], ["Zr", 0.1297, 0.8284, 0.7428], ["O", 0.9703, 0.1511, 0.5591], ["Zr", 0.8738, 0.3949, 0.5446], ["N", 0.4325, 0.2918, 0.8781], ["O", 0.2778, 0.7928, 0.5008], ["O", 0.2524, 0.5103, 0.6695], ["O", 0.9758, 0.1216, 0.8054], ["Zr", 0.6638, 0.1799, 0.5494], ["O", 0.9409, 0.4487, 0.8996], ["O", 0.7202, 0.5481, 0.9606], ["Zr", 0.9333, 0.2123, 0.6293], ["O", 0.4514, 0.9762, 0.8731], ["N", 0.6047, 0.608, 0.482], ["Zr", 0.8582, 0.83, 0.8077], ["N", 0.7588, 0.5203, 0.5657], ["Nb", 0.9286, 0.3773, 0.7384], ["O", 0.5089, 0.6734, 0.953], ["O", 0.0773, 0.2742, 0.877], ["O", 0.8722, 0.372, 0.814], ["N", 0.8715, 0.3472, 0.9815], ["O", 0.8387, 0.2202, 0.7438], ["O", 0.1163, 0.89, 0.6768], ["N", 0.8287, 0.5028, 0.7422], ["O", 0.0442, 0.201, 0.9636], ["O", 0.4199, 0.553, 0.8806], ["N", 0.2395, 0.2586, 0.5226], ["O", 0.1434, 0.6155, 0.4733], ["O", 0.5328, 0.2829, 0.5276], ["Zr", 0.3815, 0.3515, 0.5474], ["O", 0.5937, 0.3935, 0.6655], ["N", 0.7658, 0.9964, 0.7835], ["O", 0.8986, 0.8308, 0.5859], ["O", 0.5527, 0.5321, 0.7929], ["Zr", 0.0558, 0.7846, 0.8801], ["O", 0.4637, 0.0322, 0.781], ["N", 0.6843, 0.5147, 0.8744], ["O", 0.1384, 0.9518, 0.8829], ["O", 0.7556, 0.7117, 0.7692], ["Zr", 0.1174, 0.0375, 0.8221], ["O", 0.2054, 0.2166, 0.7238], ["O", 0.6238, 0.1461, 0.9827], ["O", 0.35, 0.5103, 0.5837], ["Zr", 0.4297, 0.48, 0.6442], ["O", 0.8346, 0.1591, 0.882], ["N", 0.8767, 0.6561, 0.8435], ["N", 0.3328, 0.0396, 0.5898], ["O", 0.9817, 0.4645, 0.5003], ["Zr", 0.2537, 0.5755, 0.903], ["O", 0.4859, 0.2127, 0.6987], ["O", 0.9794, 0.4028, 0.6016], ["O", 0.4004, 0.266, 0.7906], ["O", 0.0889, 0.9522, 0.5749], ["Zr", 0.2941, 0.655, 0.5437], ["Zr", 0.8706, 0.686, 0.7139], ["Nb", 0.7032, 0.9794, 0.6419], ["Nb", 0.4254, 0.1408, 0.6329], ["O", 0.4484, 0.7406, 0.5595], ["O", 0.6445, 0.2716, 0.7784], ["O", 0.635, 0.1234, 0.4705], ["Zr", 0.1787, 0.5323, 0.7336], ["O", 0.4896, 0.9812, 0.5076], ["N", 0.7632, 0.854, 0.6803], ["Zr", 0.0609, 0.8078, 0.6168], ["O", 0.7677, 0.2824, 0.5916], ["O", 0.7498, 0.0207, 0.5395], ["O", 0.7466, 0.9611, 0.9486], ["O", 0.6422, 0.1067, 0.8475], ["O", 0.2652, 0.1293, 0.8491], ["O", 0.9359, 0.8568, 0.7406], ["O", 0.0636, 0.846, 0.8101], ["N", 0.6926, 0.0917, 0.6871], ["Zr", 0.3132, 0.9372, 0.909], ["Zr", 0.7885, 0.1871, 0.8106], ["O", 0.4513, 0.7714, 0.8082], ["N", 0.9631, 0.727, 0.9369], ["Zr", 0.416, 0.422, 0.8261], ["Zr", 0.163, 0.1229, 0.5667], ["Zr", 0.0487, 0.4354, 0.8424], ["O", 0.7495, 0.6124, 0.6698], ["O", 0.9518, 0.9407, 0.4939], ["Zr", 0.8375, 0.5946, 0.9062], ["O", 0.9913, 0.6601, 0.654], ["N", 0.1219, 0.1887, 0.6266], ["Zr", 0.4657, 0.9302, 0.5692], ["O", 0.5719, 0.5849, 0.6155], ["O", 0.4761, 0.6032, 0.6936], ["Zr", 0.839, 0.0152, 0.7239], ["O", 0.5495, 0.7984, 0.7313], ["O", 0.1441, 0.6141, 0.9761], ["N", 0.3785, 0.8806, 0.9738], ["N", 0.3994, 0.3003, 0.6149], ["Zr", 0.6303, 0.6473, 0.549], ["O", 0.0435, 0.4398, 0.6936], ["O", 0.5746, 0.8496, 0.6228], ["O", 0.2383, 0.4211, 0.8569], ["Zr", 0.4409, 0.6549, 0.7597], ["Zr", 0.5732, 0.8905, 0.7918], ["Zr", 0.0937, 0.5245, 0.6315], ["O", 0.2388, 0.7577, 0.9041], ["Zr", 0.604, 0.7262, 0.6709], ["Zr", 0.562, 0.5093, 0.9239], ["O", 0.6851, 0.8499, 0.8446], ["Zr", 0.7463, 0.5444, 0.8097], ["O", 0.1951, 0.9964, 0.7604], ["O", 0.8285, 0.3361, 0.6734], ["O", 0.7291, 0.7736, 0.52], ["Zr", 0.9313, 0.2714, 0.9183], ["Zr", 0.2618, 0.2557, 0.9011], ["O", 0.5218, 0.3614, 0.9627], ["Nb", 0.906, 0.9755, 0.5539], ["O", 0.3207, 0.5077, 0.7747], ["O", 0.78, 0.2804, 0.5037], ["O", 0.1201, 0.0982, 0.4759], ["O", 0.9687, 0.1141, 0.6878], ["Zr", 0.7321, 0.4619, 0.6314], ["O", 0.1103, 0.6042, 0.8628], ["O", 0.0763, 0.4251, 0.776], ["N", 0.5691, 0.0784, 0.6018], ["Zr", 0.7473, 0.9864, 0.8851], ["O", 0.2801, 0.0973, 0.9413], ["Zr", 0.1492, 0.0898, 0.6827]]}, "definitions": "The barrier for holes is the channel's valence edge less the insulator's, and that for electrons is the insulator's conduction edge less the channel's. By our own rule, the glass's valence edge passes over one filled level for every 20 anions, which in oxides usually puts it 0.2 to 0.7 eV under the highest, and with nitrogen can put it further. Its conduction edge passes over up to as many empty levels that are spread over fewer than ten atoms.", "run_times": ["r²SCAN and HSE06 on the channel's crystal in our DFT code (8 atoms): 40 s on 16 vCPUs (AMD EPYC).", "melt, quench and vibrations of the glass with PET-MAD, 6 runs (106 atoms): 1,723 to 1,831 s each on 4 vCPUs (Intel Xeon).", "r²SCAN relaxation of the glass in our DFT code, 6 runs (106 atoms): 242 to 762 s each on 16 vCPUs (AMD EPYC, Intel Xeon).", "levels of the glass in our DFT code, once with HSE06 and twice with dielectric-dependent PBE0, 6 runs (106 atoms): 214 to 506 s each on 16 vCPUs (AMD EPYC, Intel Xeon).", "melt and quench of the insulator on the channel with PET-MAD, 10 runs (220 atoms): 772 to 1,975 s each on 16 vCPUs (AMD EPYC, Intel Xeon).", "r²SCAN relaxation of the stack in our DFT code, 10 runs (220 atoms): 155 to 666 s each on 16 vCPUs (AMD EPYC, Intel Xeon)."]}